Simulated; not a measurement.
{"formula": "CaScPt2Al", "space_group": "I-4m2", "property": "relaxed structure and formation energy", "method": {"name": "r²SCAN", "program": "our DFT code", "known_error": "On alloys and other crystals with few anions or none in our tests, it missed measured formation enthalpies by 0.05 eV per atom and volumes by 1.5% on average. Its competing phases and elements may have used any of our builds. Put on one zero, their energies agreed within 0.13 meV per atom in nine of ten, but about one magnetic run in fifty ended in another state."}, "notes": ["A learned potential took the relaxation's first steps, and DFT finished it. No distortion of lower symmetry was looked for, except any that an order of spins or orbitals brings, so the crystal may be unstable against one.", "The values with spin–orbit coupling rest on a further run, with no atom moved. All the others leave it out. In our tests on six compounds, our DFT code and VASP differed by 0.01 eV per atom on average in the coupling's effect on the formation energy.", "The hull is built from a list of measured and predicted phases of these elements, in the same method. Most of those were relaxed by a learned potential and then loosely by DFT, which in a few left the potential's cell as it was.", "In our tests the cohesive energies of 22 transition metals missed by 0.4 eV per atom on average, and a compound carries its elements' errors in proportion.", "The states at the Fermi level are averaged over about 0.1 eV.", "The formation energy is relative to fcc Ca, hcp Sc (ferromagnetic in r²SCAN, unlike the real metal; the moments lower that metal by about 40 meV per Sc atom), fcc Pt and fcc Al.", "Our list of phases has no other structure of this formula, so none was compared."], "structure": {"cell": {"a": 4.19, "c": 11.628}, "sites": [["Ca", "2a", 0, 0, 0], ["Sc", "2c", 0, 0.5, 0.25], ["Pt", "4e", 0, 0, 0.3856], ["Al", "2d", 0, 0.5, 0.75]], "relaxed_in": "r²SCAN", "before_relaxation": {"source": "a calculated one from the Alexandria database", "space_group": "I-4m2", "cell": {"a": 4.193, "c": 11.773}, "sites": [["Ca", "2a", 0, 0, 0], ["Sc", "2c", 0, 0.5, 0.25], ["Pt", "4e", 0, 0, 0.3857], ["Al", "2d", 0, 0.5, 0.75]]}}, "values": {"formation_energy_eV_per_atom": -1.11, "energy_above_hull_meV_per_atom": 67, "cohesive_energy_eV_per_atom": 5.32, "band_gap_eV": 0.0, "states_at_fermi_level_per_eV_per_atom": 0.48, "unenhanced_sommerfeld_coefficient_mJ_per_K2_per_mol_of_atoms": 1.12, "density_g_per_cm3": 8.17, "volume_Å3_per_atom": 20.41, "magnetic_order": "none", "formation_energy_with_spin_orbit_eV_per_atom": -1.096, "band_gap_with_spin_orbit_eV": 0.0, "states_at_fermi_level_with_spin_orbit_per_eV_per_atom": 0.45, "dimensions_of_bonding": 3, "is_polar": false, "nearest_neighbours_Å": {"Pt–Al": 2.62, "Sc–Pt": 2.62, "Ca–Pt": 3.25}, "neighbours": {"Ca": "8 Pt at 3.25 Å, 4 Sc at 3.58 Å and 4 Al at 3.58 Å", "Sc": "4 Pt at 2.62 Å, 4 Al at 2.96 Å and 4 Ca at 3.58 Å [distorted cuboctahedron]", "Pt": "2 Sc at 2.62 Å, 2 Al at 2.62 Å, 1 Pt at 2.66 Å and 4 Ca at 3.25 Å", "Al": "4 Pt at 2.62 Å, 4 Sc at 2.96 Å and 4 Ca at 3.58 Å [distorted cuboctahedron]"}, "lowest_mixture_of_other_formulas": [{"formula": "Ca2Pt2Al", "space_group": "C2/c", "share_of_atoms": 0.5, "formation_energy_eV_per_atom": -1.086, "structure_is_from": "the Materials Project"}, {"formula": "ScPtAl", "space_group": "Pnma", "share_of_atoms": 0.3, "formation_energy_eV_per_atom": -1.232, "structure_is_by_analogy": true}, {"formula": "ScPt", "space_group": "Cmcm", "share_of_atoms": 0.2, "formation_energy_eV_per_atom": -1.32, "structure_is_from": "OQMD"}], "energy_above_that_mixture_meV_per_atom": 67}, "notes_on_the_results": {"notes": ["The ScPt in the mixture lies 15 meV per atom below a measured form, which is in space group Pm-3m (COD 1523662).", "No lower state came from starting with parallel or opposed spins."]}, "run_times": {"relaxation_and_ground_state": ["The learned potential PET-MAD, first guess at the structure, which DFT may not use (5 atoms): 17 s on 4 vCPUs (AMD EPYC).", "Our DFT code, r²SCAN single point, 8 runs: from 6 s (5 atoms, 288 k-points, light settings) to 19 s (10 atoms, 144 k-points, spin-polarised, light settings) on 4 vCPUs (AMD EPYC), summing to 85 s.", "Our DFT code, r²SCAN single point (10 atoms, 144 k-points, spin-polarised, light settings): 13 s on 16 vCPUs (AMD EPYC).", "Our DFT code, r²SCAN relaxation (5 atoms, 400 k-points, 5 steps): 15 s on 4 vCPUs (AMD EPYC).", "Our DFT code, r²SCAN single point with band energies (5 atoms, 512 k-points, bands at 187 k-points): 15 s on 4 vCPUs (AMD EPYC).", "Our DFT code, r²SCAN single point with density of states (5 atoms, 243 k-points, 1,944-point k-mesh for the density of states): 15 s on 4 vCPUs (AMD EPYC).", "Our DFT code, r²SCAN+SOC single point with density of states (5 atoms, 243 k-points, 1,944-point k-mesh for the density of states): 14 s on 16 vCPUs (AMD EPYC).", "Together these used 17 vCPU-minutes."]}}